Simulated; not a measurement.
{"formula": "AgInO2", "space_group": "R-3m", "property": "Raman spectrum", "method": {"name": "harmonic modes at Γ, from force constants, Born charges and Raman tensors by perturbation theory in r²SCAN, with Placzek's formula for a powder's areas at 532 nm and 300 K, off resonance", "program": "The DFT code, with our own scripts for the modes, their symmetries and their areas", "known_error": "In our tests on 40 insulators, half of 110 measured Raman lines were met within 1.4%, and nine in ten within 7%; the line of largest area was the one that is measured strongest in 8 of 10 crystals (whose spectra we took from memory), and no efficiency was set against a measured one."}, "notes": ["Strongest means of largest area. Widths aren't calculated, and a narrow line may stand taller.", "The remaining notes are on the crystal's structure and ground state.", "r²SCAN puts Cu's and Ag's filled d levels too high, so such a compound's gap is typically 0.8 to 1.5 eV too narrow, and can close."], "caution": "Some of these results are doubtful; see the notes after them.", "structure": {"cell": {"a": 3.284, "c": 18.951}, "sites": [["Ag", "3a", 0, 0, 0], ["In", "3b", 0, 0, 0.5], ["O", "6c", 0, 0, 0.11]], "relaxed_in": "r²SCAN", "starting_structure": "a measured one from the Crystallography Open Database"}, "values": {"lines_allowed_by_symmetry": 2, "strongest_line_cm-1": 611, "strongest_line_percent_of_area": 81, "strongest_line_efficiency_1e-9_per_cm_per_sr": 46, "total_efficiency_1e-9_per_cm_per_sr": 57, "lines": [{"frequency_cm-1": 341, "symmetry": "Eg", "area_percent_of_strongest": 23, "kinetic_energy_and_motion": "O 100%; stretches In–O"}, {"frequency_cm-1": 611, "symmetry": "A1g", "area_percent_of_strongest": 100, "kinetic_energy_and_motion": "O 100%; stretches Ag–O and In–O"}], "optical_modes_by_where_symmetry_allows_them": {"Raman": "A1g + Eg", "infrared": "2A2u + 2Eu"}, "mean_electronic_permittivity": 5.08}, "ground_state": {"method": "r²SCAN", "program": "dft", "energy_above_hull_meV_per_atom": 0, "magnetic_order": "none"}, "notes_on_the_results": {"notes": ["With a least direct gap of only 1.51 eV in r²SCAN, the Raman strengths are rough, and in our test a gap of 1.2 eV gave ZnO the wrong strongest line. They grow fast as a gap narrows, so any error in the gap shows in them, and a laser of 2.33 eV that is near the real gap, or above it, gives other strengths, by resonance.", "A separate calculation of its harmonic spectrum, by frozen waves, found no imaginary mode at its own wavevectors."]}, "run_times": {"this_property": ["r²SCAN DFPT Γ-point phonons, permittivity and Born charges with their ground state (4 atoms, 256 k-points, 256-point k-mesh for the field's response in a reduced basis): 5.4 min on 4 vCPUs (Intel Xeon).", "r²SCAN DFPT Raman tensors and χ⁽²⁾ with their ground state (4 atoms, 7×7×7 k-mesh, 10×10×10 k-mesh for the field's response in a reduced basis): 3.0 min on 16 vCPUs (AMD EPYC).", "Together these used 70 vCPU-minutes."]}}